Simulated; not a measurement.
{"material": "amorphous Ba₃₇Hf₃₄Ta₂₉ oxide", "family": "optical oxide films and glasses", "design": {"base": "Hf", "second": "Ba", "second_percent": 37, "third": "Ta", "third_percent": 29, "fourth": null, "fourth_percent": 0}, "nominal_atomic_percent": {"Ba": 13.33, "Hf": 12.25, "O": 63.96, "Ta": 10.45}, "method": "One cell of this glass, which learned potentials quenched from the melt and DFT then relaxed. One cell's values scatter about the glass's. Springs kept the hot anions from pairing. So fast a quench leaves more disorder than a real glass has, and the composition may really crystallise or unmix. VASP then calculated the cells in r²SCAN+rVV10 at one k-point, without spin. A cell counts as relaxed if no force is over 0.15 eV/Å. A learned potential proposes how the ions follow a strain or a field, and directions in which it slides are pinned. That can leave one cell's modulus a fifth too high. The moduli are Voigt's averages, an upper bound. Neighbours are counted within 1.32 times the cation's usual distance to its three nearest anions, and their means are over the cations. The mean bond length averages each kind of bond's median. The formation energy is from the elements' crystals and molecules, whose runs had their own cutoff and k-meshes, with no correction. The electrons' responses are plain r²SCAN's. The spectrum is of independent electrons on a finer mesh, with the empty bands raised by HSE06's shift. Tauc's line is fitted where α is 30,000 to 200,000 per cm, and no gap is given where it ends well below the cells' lowest transitions. The index is at 633 nm, from ε∞ in a finite field, with that spectrum's dispersion.", "check_against_measurements": {"summary": "Against measurements on dense films and bulk glasses of oxides and oxynitrides, this method's mean error, and its root-mean-square error in a change, were: density 1% low and 5% (45 cases); Young's modulus 18% low and 21% (29 cases); index 1% high and 3% (34 cases); dielectric constant κ 3% low and 37% (76 cases); Tauc gap 13% low and 23% (31 cases, and 1 with no value). Over amorphous materials of all sorts, they were 1% high and 2% for 50 bond lengths, and 1% high and 13% for 53 coordination numbers. No formation energy or thermal conductivity was compared.", "properties": {"density": {"bar": "met", "least_change_taken_as_resolved": "12%"}, "Young's modulus": {"bar": "missed, with an error in a change of 21% (23% among films), against a bar of 11% and 64% for predicting no change", "least_change_taken_as_resolved": "26%"}, "refractive index": {"bar": "missed, with an error in a change of 4.1% among films, against a bar of 3.5% and 19% for predicting no change", "least_change_taken_as_resolved": "7%"}, "dielectric constant κ": {"bar": "missed, with an error in a change of 37% (45% among films), against a bar of 15% and 90% for predicting no change", "least_change_taken_as_resolved": "57%"}, "Tauc gap": {"bar": "missed, with an error in a change of 23%, against a bar of 9% and 39% for predicting no change", "least_change_taken_as_resolved": "26%"}, "mean bond length": {"bar": "missed, with an error in a change of 2.7% among films, against a bar of 2% and 22% for predicting no change", "least_change_taken_as_resolved": "4%"}, "mean coordination number": {"bar": "missed, with an error in a change of 13% (15% among films), against a bar of 10% and 69% for predicting no change", "least_change_taken_as_resolved": "17%"}}}, "atoms_in_the_cell": {"Ba": 13, "Hf": 12, "O": 62, "Ta": 10}, "density_g_per_cm3": 7.087, "youngs_modulus_gpa": 65.435, "mean_coordination": 6.4, "mean_bond_length_angstrom": 2.383, "formation_energy_ev_per_atom": -3.403, "static_dielectric_constant": 14.291, "refractive_index": 1.915, "tauc_gap_ev": 5.403, "bulk_modulus_gpa": 68.548, "shear_modulus_gpa": 24.4, "electronic_dielectric_constant": 3.564, "hse06_gap_between_levels_at_gamma_ev": 5.193, "failures": [], "structure_from_the_learned_potential": {"cubic_cell_side_angstrom": 11.668, "positions_angstrom": {"Ba": [[4.296, 0.558, 5.153], [11.454, 7.915, 9.444], [6.527, 6.817, 0.059], [3.501, 6.101, 8.432], [10.467, 0.825, 11.13], [0.239, 4.304, 4.658], [7.312, 3.51, 6.0], [10.746, 8.696, 5.322], [9.278, 1.165, 3.875], [2.714, 7.392, 3.537], [2.038, 2.196, 1.534], [6.563, 0.463, 0.62], [7.597, 0.304, 8.638]], "Hf": [[7.518, 5.801, 3.509], [5.151, 9.368, 8.483], [1.771, 2.977, 9.421], [4.726, 3.354, 10.65], [3.468, 8.737, 0.142], [10.264, 2.932, 7.798], [8.752, 3.842, 1.56], [0.335, 10.023, 1.5], [11.015, 4.552, 10.918], [7.687, 4.047, 9.61], [2.112, 5.98, 0.156], [10.903, 6.51, 1.951]], "O": [[11.529, 6.377, 11.567], [3.761, 6.954, 1.013], [5.753, 4.786, 4.035], [4.843, 8.533, 10.283], [4.562, 2.827, 6.088], [9.689, 7.434, 7.531], [5.161, 11.281, 9.711], [5.931, 10.613, 7.019], [7.926, 6.35, 5.38], [0.634, 10.21, 7.792], [10.46, 0.928, 8.333], [0.652, 2.717, 7.725], [5.131, 5.495, 6.511], [6.292, 7.402, 2.944], [1.303, 5.847, 1.967], [1.205, 4.944, 9.882], [10.71, 4.342, 1.394], [2.531, 5.223, 5.401], [7.783, 0.393, 5.849], [10.427, 8.532, 1.645], [2.233, 7.636, 10.639], [3.72, 3.446, 3.397], [6.564, 2.408, 10.267], [5.903, 4.927, 10.128], [11.543, 10.493, 3.443], [8.27, 2.666, 8.242], [4.97, 9.702, 1.525], [2.53, 0.247, 3.403], [1.922, 9.55, 5.241], [8.424, 10.796, 10.964], [8.851, 6.182, 2.057], [10.962, 9.918, 11.323], [7.639, 9.137, 1.311], [2.691, 10.589, 11.159], [7.631, 10.52, 3.527], [3.285, 1.708, 10.666], [11.31, 6.728, 3.856], [6.223, 1.894, 3.385], [0.378, 2.807, 10.957], [1.978, 8.989, 1.601], [3.243, 4.368, 11.612], [8.172, 9.012, 6.006], [4.942, 2.516, 0.942], [6.743, 8.159, 8.174], [11.085, 0.023, 5.819], [8.719, 1.905, 1.339], [8.514, 3.993, 3.593], [1.843, 0.643, 6.085], [0.471, 0.242, 1.14], [3.609, 3.553, 8.95], [0.251, 1.788, 3.748], [8.786, 4.433, 11.239], [1.644, 0.782, 9.01], [1.352, 7.645, 7.35], [6.719, 4.549, 1.692], [3.245, 10.486, 8.231], [8.911, 7.858, 10.702], [10.13, 4.411, 9.114], [3.973, 8.365, 7.187], [5.481, 9.724, 4.452], [7.709, 5.414, 8.056], [9.941, 3.275, 5.963]], "Ta": [[3.282, 11.654, 9.832], [5.425, 3.315, 2.585], [0.943, 0.188, 4.324], [2.231, 9.201, 7.016], [7.082, 10.375, 5.478], [9.173, 9.249, 0.128], [7.956, 7.063, 7.187], [4.223, 4.453, 5.321], [0.425, 0.391, 7.413], [6.303, 9.247, 2.73]]}}, "structure_relaxed_by_dft": {"cubic_cell_side_angstrom": 11.639, "positions_angstrom": {"Ba": [[4.29, 0.558, 5.12], [11.428, 7.891, 9.4], [6.505, 6.807, 0.052], [3.504, 6.081, 8.391], [10.435, 0.815, 11.077], [0.249, 4.3, 4.652], [7.291, 3.504, 5.996], [10.724, 8.69, 5.32], [9.274, 1.178, 3.869], [2.709, 7.369, 3.539], [2.004, 2.218, 1.539], [6.542, 0.442, 0.639], [7.588, 0.301, 8.619]], "Hf": [[7.485, 5.789, 3.498], [5.13, 9.371, 8.471], [1.772, 2.957, 9.407], [4.725, 3.338, 10.61], [3.456, 8.721, 0.141], [10.243, 2.929, 7.782], [8.728, 3.836, 1.558], [0.333, 9.997, 1.47], [10.989, 4.55, 10.901], [7.679, 4.05, 9.58], [2.112, 5.97, 0.152], [10.883, 6.492, 1.949]], "O": [[11.51, 6.384, 11.548], [3.762, 6.941, 1.01], [5.738, 4.757, 4.015], [4.847, 8.522, 10.275], [4.575, 2.802, 6.106], [9.669, 7.414, 7.517], [5.141, 11.273, 9.702], [5.907, 10.608, 7.006], [7.913, 6.345, 5.354], [0.624, 10.181, 7.779], [10.424, 0.921, 8.304], [0.657, 2.695, 7.696], [5.147, 5.481, 6.473], [6.248, 7.372, 2.941], [1.315, 5.806, 1.97], [1.213, 4.933, 9.873], [10.691, 4.347, 1.406], [2.524, 5.201, 5.441], [7.775, 0.414, 5.841], [10.394, 8.519, 1.647], [2.237, 7.623, 10.591], [3.697, 3.421, 3.411], [6.562, 2.403, 10.25], [5.89, 4.92, 10.092], [11.51, 10.457, 3.414], [8.257, 2.662, 8.224], [4.942, 9.682, 1.517], [2.539, 0.228, 3.354], [1.907, 9.556, 5.216], [8.395, 10.768, 10.948], [8.83, 6.165, 2.054], [10.944, 9.871, 11.264], [7.621, 9.103, 1.319], [2.663, 10.572, 11.18], [7.602, 10.511, 3.52], [3.246, 1.727, 10.65], [11.302, 6.726, 3.851], [6.203, 1.861, 3.364], [0.368, 2.802, 10.935], [1.956, 8.93, 1.6], [3.264, 4.371, 11.572], [8.151, 8.992, 5.998], [4.915, 2.49, 0.935], [6.718, 8.156, 8.16], [11.065, 11.632, 5.788], [8.707, 1.898, 1.32], [8.479, 3.969, 3.585], [1.847, 0.654, 6.058], [0.447, 0.255, 1.131], [3.608, 3.532, 8.909], [0.273, 1.786, 3.732], [8.78, 4.43, 11.213], [1.628, 0.777, 9.0], [1.346, 7.608, 7.305], [6.697, 4.529, 1.675], [3.209, 10.433, 8.256], [8.875, 7.828, 10.651], [10.107, 4.419, 9.09], [3.967, 8.353, 7.167], [5.455, 9.709, 4.451], [7.684, 5.407, 8.027], [9.926, 3.246, 5.94]], "Ta": [[3.256, 11.628, 9.834], [5.405, 3.293, 2.572], [0.957, 0.169, 4.301], [2.217, 9.177, 6.996], [7.067, 10.367, 5.464], [9.152, 9.21, 0.123], [7.93, 7.067, 7.161], [4.21, 4.417, 5.31], [0.422, 0.4, 7.385], [6.274, 9.221, 2.728]]}}, "run_times": ["melt and quench on the learned potential PET-MAD-S 1.6 (with VASP's single points, to correct its pressure), 6 runs (97 atoms): 7,384 to 16,436 s each on 4 vCPUs (AMD EPYC).", "r²SCAN+rVV10 relaxation in VASP, 6 runs (97 atoms): 435 to 2,856 s each on 16 vCPUs (AMD EPYC, Intel Xeon).", "r²SCAN response to a field in VASP, 4 runs (97 atoms): 1,178 to 4,801 s each on 16 vCPUs (AMD EPYC, Intel Xeon).", "r²SCAN+rVV10 force constants in VASP, 4 runs (97 atoms): 535 to 1,069 s each on 16 vCPUs (AMD EPYC, Intel Xeon).", "r²SCAN+rVV10 elastic constants in VASP, 4 runs (97 atoms): 1,500 to 1,986 s each on 16 vCPUs (AMD EPYC).", "HSE06 levels in VASP, 4 runs (97 atoms): 283 to 485 s each on 16 vCPUs (AMD EPYC, Intel Xeon).", "r²SCAN optical spectrum in VASP, 4 runs (97 atoms): 636 to 1,578 s each on 16 vCPUs (AMD EPYC, Intel Xeon).", "r²SCAN+rVV10 elastic constants in VASP, with no result, 2 runs: 1,707 to 1,745 s each on 16 vCPUs (AMD EPYC)."]}